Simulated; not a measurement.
{"material": "amorphous SiO₂/largely crystalline HfO₂ with an oxide layer of 75% Sn and 25% Mg", "family": "dipole layers between amorphous silica and largely crystalline hafnia", "design": {"dopant": "Sn", "codopant": "Mg", "share": 25}, "added_cations_1e14_per_cm2": {"Mg": 1.81, "Sn": 5.44}, "method": "Learned potentials made this structure. NEP89 quenched the two films, and PET-MAD relaxed them, and then, with every mass set to 25 u, melted the middle of the stack at 5000 K, held it at 3200 K for 4.5 ps, cooled it to 1400 K in 9 ps and then to 100 K, and relaxed it. r²SCAN at 500 eV (PAW, Γ point, dipole correction) then relaxed it for up to 12 steps, towards 0.12 eV/Å. Atoms tagged 0 stayed where the potentials put them, and those tagged 2 moved as one body. The undoped stacks' and crystalline oxides' values were calculated beforehand in the DFT code, with the same PAW files. A threshold shift is the vacuum step of a blank, which is the same stack with a layer of HfO₂, less this stack's.", "check_against_measurements": "This method missed its check: for six elements, differences between mean shifts were 0.32 V off, where 0.25 was allowed and predicting no change gives 0.44. That supports a large change's direction, and not its size. The other quantities are unchecked. No measured shift was compared for Sn.", "limits": "There is no silicon channel, gate metal or fixed charge, and the layer was put at the interface by hand. The potentials have no explicit long-range electrostatics. PET-MAD's energies favour large dipoles more than r²SCAN's do, so it probably exaggerates differences between layers. The slab's free faces can set its gap. The melt's height is fixed by an assumed volume for each oxide, which the added thickness mostly repeats.", "note": "This is one small glass. Its step scatters from glass to glass by 0.6 to 1.2 V, depending on the layer, so only the mean of many is a prediction. A state's shares are as the DFT code divides it among the atoms, and another division would give other shares.", "zero_of_the_shifts": "The blank only adds HfO₂ to HfO₂, which should shift nothing, yet its vacuum step lies 0.26 ± 0.05 V from that of the stack with no layer, for an unknown cause. So the zero of these shifts is unsure by about that much, and those from the blank were mostly more negative than the measured ones. This layer's mean shift is negative from the blank and positive from the stack with no layer, so the calculation doesn't show which way it moves a threshold.", "threshold_shift_of_all_cells_V": {"mean": -0.098, "standard_error": 0.077, "cells": 116, "mean_from_the_stack_with_no_layer": 0.179}, "r2SCAN": {"vacuum_step_hafnia_less_silica_eV": 0.901, "slab_gap_eV": 2.274, "highest_filled_state_shares": {"Si": 0.0, "O": 0.96, "Hf": 0.04, "Sn": 0.0, "Mg": 0.0}, "lowest_empty_state_shares": {"Si": 0.05, "O": 0.58, "Hf": 0.04, "Sn": 0.33, "Mg": 0.01}, "threshold_shift_V": -1.298, "largest_force_left_eV_per_angstrom": 0.082, "dopants": {"Mg": {"effective_coordination_number": 5.01, "oxygen_bond_angstrom": 2.066, "share_of_its_oxygens_on_Si": 0.55, "share_of_its_oxygens_on_Hf": 0.36}, "Sn": {"effective_coordination_number": 5.3, "oxygen_bond_angstrom": 2.05, "share_of_its_oxygens_on_Si": 0.36, "share_of_its_oxygens_on_Hf": 0.61}}, "Si_O_Si_bridges": 41, "oxygens_on_one_Si": 14, "O_O_bonds": 0}, "structure_from_the_learned_potentials": {"cell_angstrom": [10.5, 10.5, 30.0], "elements": "Si O O Si Si Si Si O O Si Si O Si O O O O O O Si O O Si O O O O Si O Si O Si O O O O O O Si O O O Si O Si O Si Si O Si O Si Si O O Si O O O O O O O Si O Si O O O O O O O O O O Hf O O O O O O Hf Hf O Hf Hf Hf Hf O Hf O O Hf Hf Hf O O O O O O Hf Hf O O O O O O O Hf O O Hf O O O O O Hf O Hf O O O O O O O Hf O Hf O Hf Hf O O O Hf O Hf Hf O O O Sn O Sn O Mg O O O O Sn Mg Sn O O O O O Sn Sn", "tags": "1110011111001010100011011001101010001010101110000111001010011011011101011112112112111111121112112111212211211121221112212111221212211211211122111111111111111111111111", "positions_angstrom": [[2.132, 0.379, 14.561], [4.277, 4.105, 10.811], [2.019, 10.408, 10.994], [3.596, 3.694, 6.627], [5.059, 10.08, 8.447], [9.898, 1.425, 13.542], [2.462, 6.466, 12.009], [6.224, 7.827, 12.128], [0.965, 1.38, 14.025], [1.826, 9.208, 12.031], [6.963, 6.134, 8.214], [6.933, 4.547, 8.505], [9.567, 9.938, 11.133], [4.485, 0.013, 5.236], [6.876, 5.097, 13.548], [4.47, 0.942, 7.751], [3.57, 1.117, 14.494], [0.477, 1.61, 7.894], [4.698, 9.013, 7.299], [1.615, 8.083, 7.086], [3.77, 5.675, 12.718], [10.267, 5.856, 9.341], [4.222, 6.594, 6.58], [9.568, 3.01, 13.492], [9.591, 0.717, 12.092], [10.227, 4.294, 7.236], [6.672, 10.283, 8.613], [3.477, 0.524, 10.653], [4.854, 3.082, 13.228], [5.058, 1.201, 6.233], [7.796, 3.646, 10.864], [3.952, 9.093, 5.835], [10.002, 10.424, 9.7], [4.401, 7.62, 5.299], [2.312, 8.982, 5.876], [0.42, 6.954, 7.013], [2.824, 8.0, 11.652], [8.428, 6.353, 7.512], [4.299, 3.067, 9.575], [5.656, 6.439, 7.322], [0.18, 8.829, 11.844], [4.059, 3.789, 8.174], [4.729, 1.45, 13.414], [3.233, 1.881, 9.857], [7.189, 3.236, 9.44], [4.502, 2.638, 5.783], [7.608, 0.792, 7.714], [0.862, 3.185, 7.711], [8.03, 2.126, 8.586], [7.468, 7.598, 11.079], [2.066, 9.6, 13.546], [0.749, 4.872, 10.198], [9.959, 5.845, 7.752], [2.048, 3.235, 6.611], [8.223, 9.052, 11.005], [10.395, 0.1, 8.148], [6.984, 7.007, 9.644], [1.39, 3.783, 9.138], [3.802, 5.15, 5.978], [4.314, 9.886, 9.846], [4.267, 0.789, 12.012], [8.996, 0.065, 7.285], [2.332, 3.483, 12.592], [3.785, 3.98, 12.342], [0.916, 9.347, 7.887], [7.127, 1.87, 16.672], [5.786, 2.447, 9.646], [5.25, 6.175, 15.466], [6.688, 1.162, 6.398], [2.053, 5.739, 10.648], [2.917, 7.122, 7.494], [10.426, 4.464, 11.534], [4.233, 2.907, 20.396], [1.347, 3.619, 20.211], [0.802, 1.203, 18.141], [6.756, 0.221, 24.764], [10.242, 5.322, 16.142], [1.231, 6.499, 13.048], [8.686, 5.998, 23.123], [2.923, 7.447, 16.174], [6.137, 0.691, 13.715], [9.95, 3.957, 22.382], [6.278, 6.006, 21.858], [8.723, 9.537, 15.74], [2.574, 6.947, 19.462], [2.136, 8.794, 18.436], [5.219, 2.822, 18.529], [5.741, 6.391, 19.905], [0.172, 2.357, 21.41], [5.283, 5.798, 23.633], [9.342, 5.122, 20.048], [5.6, 2.219, 21.774], [6.242, 8.25, 20.773], [3.596, 9.389, 23.591], [9.412, 0.54, 18.727], [10.332, 5.871, 21.688], [7.622, 7.576, 22.417], [3.891, 5.598, 20.288], [7.646, 6.742, 18.748], [6.233, 1.575, 19.845], [6.668, 4.799, 24.607], [7.377, 2.997, 17.822], [0.388, 7.498, 22.887], [5.516, 9.84, 23.573], [6.016, 10.025, 19.796], [9.061, 7.62, 21.028], [7.43, 2.664, 22.674], [3.122, 7.936, 21.046], [10.231, 9.571, 19.908], [3.96, 0.085, 20.604], [2.008, 2.461, 22.508], [1.576, 0.833, 20.598], [2.76, 0.532, 22.336], [6.081, 7.868, 23.743], [9.629, 5.502, 14.088], [9.411, 7.81, 19.038], [4.878, 4.053, 16.754], [6.401, 0.253, 21.956], [4.642, 4.084, 22.61], [6.305, 4.53, 19.372], [3.529, 6.529, 24.135], [2.976, 4.078, 21.524], [2.384, 5.018, 18.066], [2.644, 0.242, 19.028], [8.564, 9.255, 23.035], [9.908, 0.789, 22.478], [4.808, 9.539, 18.167], [8.92, 2.385, 24.713], [0.084, 6.83, 17.353], [1.856, 5.624, 22.101], [4.476, 1.275, 23.16], [3.363, 5.43, 16.415], [6.778, 8.999, 15.908], [8.198, 0.913, 23.594], [4.572, 6.844, 18.094], [10.215, 9.264, 21.909], [8.322, 4.04, 23.808], [10.218, 3.888, 17.5], [7.856, 9.643, 19.072], [9.35, 2.052, 19.937], [2.479, 7.656, 22.891], [1.474, 9.588, 22.639], [8.19, 4.703, 18.593], [4.914, 8.25, 16.614], [1.629, 4.835, 15.41], [8.598, 6.598, 11.804], [9.096, 0.535, 14.579], [1.226, 8.488, 16.627], [8.275, 8.603, 13.825], [6.354, 9.241, 13.739], [9.899, 9.24, 17.386], [5.352, 6.588, 13.506], [5.667, 1.379, 17.112], [3.206, 2.078, 18.177], [8.304, 0.767, 16.925], [10.392, 8.232, 15.056], [9.867, 7.371, 13.303], [0.854, 4.294, 13.437], [6.53, 4.573, 15.519], [4.731, 8.413, 14.404], [7.166, 2.703, 15.272], [8.18, 5.278, 16.494], [1.945, 10.261, 16.028], [0.665, 6.929, 19.933], [8.53, 4.489, 12.475], [1.433, 3.147, 18.311]]}, "structure_after_r2SCAN": {"cell_angstrom": [10.5, 10.5, 30.0], "elements": "Si O O Si Si Si Si O O Si Si O Si O O O O O O Si O O Si O O O O Si O Si O Si O O O O O O Si O O O Si O Si O Si Si O Si O Si Si O O Si O O O O O O O Si O Si O O O O O O O O O O Hf O O O O O O Hf Hf O Hf Hf Hf Hf O Hf O O Hf Hf Hf O O O O O O Hf Hf O O O O O O O Hf O O Hf O O O O O Hf O Hf O O O O O O O Hf O Hf O Hf Hf O O O Hf O Hf Hf O O O Sn O Sn O Mg O O O O Sn Mg Sn O O O O O Sn Sn", "tags": "1110011111001010100011011001101010001010101110000111001010011011011101011112112112111111121112112111212211211121221112212111221212211211211122111111111111111111111111", "positions_angstrom": [[2.058, 0.248, 14.621], [4.256, 4.012, 10.83], [1.977, 10.294, 10.901], [3.596, 3.694, 6.627], [5.059, 10.08, 8.447], [9.822, 1.309, 13.59], [2.424, 6.394, 12.038], [6.17, 7.72, 12.1], [0.846, 1.262, 14.204], [1.786, 9.135, 11.991], [6.963, 6.134, 8.214], [6.933, 4.547, 8.505], [9.554, 9.872, 11.122], [4.485, 0.013, 5.236], [6.81, 4.932, 13.525], [4.47, 0.942, 7.751], [3.472, 1.032, 14.533], [0.477, 1.61, 7.894], [4.698, 9.013, 7.299], [1.615, 8.083, 7.086], [3.694, 5.546, 12.732], [10.257, 5.844, 9.34], [4.222, 6.594, 6.58], [9.514, 2.902, 13.496], [9.646, 0.634, 12.098], [10.227, 4.294, 7.236], [6.672, 10.283, 8.613], [3.41, 0.484, 10.625], [4.76, 2.989, 13.284], [5.058, 1.201, 6.233], [7.747, 3.59, 10.864], [3.952, 9.093, 5.835], [9.965, 10.391, 9.686], [4.401, 7.62, 5.299], [2.312, 8.982, 5.876], [0.42, 6.954, 7.013], [2.799, 7.921, 11.678], [8.428, 6.353, 7.512], [4.272, 3.019, 9.56], [5.656, 6.439, 7.322], [0.152, 8.73, 11.787], [4.059, 3.789, 8.174], [4.62, 1.345, 13.44], [3.192, 1.834, 9.804], [7.163, 3.222, 9.427], [4.502, 2.638, 5.783], [7.608, 0.792, 7.714], [0.862, 3.185, 7.711], [8.03, 2.126, 8.586], [7.441, 7.547, 11.079], [2.001, 9.579, 13.488], [0.716, 4.841, 10.204], [9.959, 5.845, 7.752], [2.048, 3.235, 6.611], [8.194, 9.004, 11.0], [10.395, 0.1, 8.148], [6.96, 6.997, 9.627], [1.39, 3.783, 9.138], [3.802, 5.15, 5.978], [4.318, 9.88, 9.844], [4.112, 0.788, 12.013], [8.996, 0.065, 7.285], [2.258, 3.34, 12.524], [3.712, 3.863, 12.342], [0.916, 9.347, 7.887], [6.946, 1.601, 16.598], [5.765, 2.417, 9.603], [5.137, 5.936, 15.435], [6.688, 1.162, 6.398], [2.02, 5.692, 10.662], [2.917, 7.122, 7.494], [10.376, 4.393, 11.512], [4.05, 2.547, 20.331], [1.158, 3.286, 20.144], [0.612, 0.903, 18.061], [6.573, -0.129, 24.689], [10.103, 5.013, 16.091], [1.179, 6.407, 13.053], [8.503, 5.648, 23.049], [2.783, 7.187, 16.076], [5.997, 0.511, 13.654], [9.767, 3.607, 22.308], [6.084, 5.656, 21.774], [8.619, 9.365, 15.68], [2.371, 6.61, 19.399], [1.972, 8.484, 18.391], [5.043, 2.505, 18.476], [5.521, 6.044, 19.854], [-0.01, 2.012, 21.36], [5.101, 5.448, 23.559], [9.15, 4.796, 19.983], [5.421, 1.88, 21.711], [6.064, 7.908, 20.702], [3.413, 9.039, 23.517], [9.235, 0.235, 18.686], [10.147, 5.525, 21.625], [7.44, 7.226, 22.343], [3.69, 5.223, 20.187], [7.454, 6.415, 18.658], [6.062, 1.232, 19.758], [6.485, 4.449, 24.533], [7.181, 2.706, 17.758], [0.205, 7.149, 22.813], [5.333, 9.49, 23.499], [5.85, 9.684, 19.747], [8.873, 7.284, 20.946], [7.247, 2.314, 22.6], [2.977, 7.56, 20.979], [10.038, 9.265, 19.851], [3.79, -0.271, 20.509], [1.825, 2.111, 22.434], [1.404, 0.499, 20.518], [2.577, 0.183, 22.262], [5.899, 7.518, 23.669], [9.551, 5.406, 14.041], [9.195, 7.527, 18.964], [4.73, 3.792, 16.688], [6.218, -0.097, 21.882], [4.459, 3.735, 22.536], [6.124, 4.199, 19.339], [3.346, 6.179, 24.061], [2.795, 3.726, 21.462], [2.177, 4.72, 17.979], [2.474, -0.062, 18.956], [8.382, 8.905, 22.96], [9.726, 0.439, 22.404], [4.687, 9.208, 18.089], [8.738, 2.035, 24.638], [-0.098, 6.582, 17.203], [1.674, 5.274, 22.027], [4.293, 0.925, 23.086], [3.227, 5.165, 16.383], [6.672, 8.77, 15.833], [8.015, 0.564, 23.52], [4.346, 6.516, 18.006], [10.033, 8.915, 21.849], [8.139, 3.69, 23.734], [10.052, 3.589, 17.448], [7.69, 9.285, 18.978], [9.159, 1.742, 19.881], [2.296, 7.306, 22.817], [1.292, 9.238, 22.565], [8.0, 4.396, 18.539], [4.774, 7.952, 16.544], [1.488, 4.58, 15.336], [8.559, 6.519, 11.77], [8.915, 0.407, 14.522], [1.109, 8.247, 16.568], [8.191, 8.443, 13.778], [6.254, 9.074, 13.746], [9.777, 8.996, 17.31], [5.312, 6.416, 13.492], [5.486, 1.094, 17.008], [3.026, 1.784, 18.1], [8.134, 0.513, 16.882], [10.352, 8.23, 14.944], [9.824, 7.271, 13.276], [0.804, 4.153, 13.411], [6.385, 4.313, 15.464], [4.628, 8.194, 14.342], [7.002, 2.448, 15.204], [8.044, 4.964, 16.414], [1.957, 10.006, 16.042], [0.466, 6.615, 19.84], [8.484, 4.405, 12.479], [1.254, 2.835, 18.246]]}, "run_times": ["melt and quench of 2 cells with the learned potential PET-MAD, 64 runs (166 atoms): 2,126 to 6,181 s each on 4 vCPUs (AMD EPYC, Intel Xeon).", "r²SCAN relaxation, 127 runs (166 atoms): 137 to 1,280 s each on 16 vCPUs (AMD EPYC, Intel Xeon).", "HSE06 single point, 4 runs (166 atoms): 487 to 764 s each on 16 vCPUs (AMD EPYC, Intel Xeon)."]}